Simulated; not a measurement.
{"formula": "ZnInGaTe4", "space_group": "I-4", "property": "infrared spectrum", "method": {"name": "r²SCAN+rVV10, from the harmonic vibrations at Γ and the Born charges, with the response to a field in r²SCAN", "program": "dft", "known_error": "In our tests of r²SCAN on 200 measured infrared and Raman lines of 41 crystals, half of the frequencies were within 1.6% and nine in ten within 7%, soft ones worst, but no intensity was compared with a measurement."}, "notes": ["By symmetry, the optical modes are 3A, seen in Raman spectra alone; and 5B + 5E, seen in both Raman and infrared spectra.", "Only a few kinds of bond are examined in naming a mode's motion, so it may also stretch others.", "The lines are at their harmonic, transverse frequencies. Stability away from Γ wasn't calculated. Intensities are areas, averaged over directions and for a mole of the formula as it's written. A relative one has the largest as 100, and is null where symmetry forbids the line. Brackets give the direction of the field that is absorbed. Only the main shares of the kinetic energy are given.", "The values leave out spin–orbit coupling.", "The remaining notes are on the crystal's structure and ground state.", "The gap in r²SCAN+rVV10 is typically 20 to 30% too narrow, by our tests.", "With spin–orbit coupling a gap in r²SCAN+rVV10 is usually too narrow, so it needn't be nearer the real one than the gap without."], "caution": "Some of these results are doubtful; see the notes after them.", "values": {"infrared_active_lines": 10, "strongest_line_cm-1": 195, "its_intensity_km_per_mol": 261, "total_intensity_km_per_mol": 1010, "highest_polar_longitudinal_frequency_cm-1": 222, "lines": [{"frequency_cm-1": 55, "symmetry": "E (⊥ c)", "relative_intensity": 0, "raman_active": true, "kinetic_energy": "Te 59%, In 21%"}, {"frequency_cm-1": 71, "symmetry": "B (∥ c)", "relative_intensity": 1, "raman_active": true, "kinetic_energy": "Te 53%, Zn 27%, Ga 18%"}, {"frequency_cm-1": 73, "symmetry": "E (⊥ c)", "relative_intensity": 0, "raman_active": true, "kinetic_energy": "Te 71%"}, {"frequency_cm-1": 85, "symmetry": "B (∥ c)", "relative_intensity": 14, "raman_active": true, "kinetic_energy": "Te 59%, In 38%"}, {"frequency_cm-1": 105, "symmetry": "A", "relative_intensity": null, "raman_active": true, "kinetic_energy": "Te 100%"}, {"frequency_cm-1": 129, "symmetry": "A", "relative_intensity": null, "raman_active": true, "kinetic_energy": "Te 100%"}, {"frequency_cm-1": 141, "symmetry": "A", "relative_intensity": null, "raman_active": true, "kinetic_energy": "Te 100%"}, {"frequency_cm-1": 160, "symmetry": "E (⊥ c)", "relative_intensity": 97, "raman_active": true, "kinetic_energy": "Zn 69%, Te 30%", "motion": "stretches Zn–Te"}, {"frequency_cm-1": 163, "symmetry": "B (∥ c)", "relative_intensity": 45, "raman_active": true, "kinetic_energy": "Te 57%, In 43%"}, {"frequency_cm-1": 172, "symmetry": "E (⊥ c)", "relative_intensity": 65, "raman_active": true, "kinetic_energy": "In 54%, Te 45%"}, {"frequency_cm-1": 175, "symmetry": "B (∥ c)", "relative_intensity": 12, "raman_active": true, "kinetic_energy": "Zn 57%, Te 41%", "motion": "stretches Zn–Te"}, {"frequency_cm-1": 195, "symmetry": "E (⊥ c)", "relative_intensity": 100, "raman_active": true, "kinetic_energy": "Ga 70%, Te 27%", "motion": "stretches Ga–Te"}, {"frequency_cm-1": 211, "symmetry": "B (∥ c)", "relative_intensity": 54, "raman_active": true, "kinetic_energy": "Ga 69%, Te 22%", "motion": "stretches Ga–Te"}]}, "structure": {"cell": {"a": 6.017, "c": 12.229}, "sites": [["Zn", "2a", 0, 0, 0], ["In", "2c", 0, 0.5, 0.25], ["Ga", "2b", 0, 0, 0.5], ["Te", "8g", 0.2199, 0.2763, 0.6276]], "relaxed_in": "r²SCAN+rVV10", "starting_structure": "a calculated one, made by putting other elements into a structure from the Materials Project or the Crystallography Open Database and relaxing it with the learned potential PET-OMat"}, "ground_state": {"method": "r²SCAN+rVV10", "program": "dft", "energy_above_hull_meV_per_atom": 3, "magnetic_order": "none"}, "notes_on_the_results": {"notes": ["The second strongest line, at 160 cm⁻¹, is 97% as strong as the strongest, so a small error could make them change places.", "The Born charges, as means over directions and each element's atoms, are 2.06 for Zn, 2.74 for In, 2.52 for Ga and −1.83 for Te. A line's dipole needn't follow from the mean Born charges, since their principal values run from −2.35 to −1.02 for Te."]}, "run_times": {"this_property": ["r²SCAN+rVV10 finite-difference Γ-point phonons with their ground state (7 atoms, 5×5×5 k-mesh): 6 s on one H100 GPU.", "r²SCAN DFPT permittivity and Born charges with their ground state (7 atoms, 5×5×5 k-mesh, 8×8×8 k-mesh for the density and further k-points of its own for the field's response): 2.3 min on 4 vCPUs (AMD EPYC 9R45).", "Together these used 9.2 vCPU-minutes and 6 s of an H100."]}}